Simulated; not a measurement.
{"formula": "Ga2O3", "space_group": "C2/m", "property": "relaxed structure and ground state", "method": {"name": "r²SCAN", "program": "VASP 6.6.1", "in_general": "The crystal is relaxed with density functional theory in VASP, a plane-wave PAW code, using r²SCAN, a meta-GGA functional, with spin. DFT starts from a learned potential's guess (PET-MAD or PET-OMat) where that lies near the starting structure, and from the starting structure too where the guess goes far. A few collinear magnetic orders are tried wherever a moment survives, and the relaxation keeps the starting symmetry unless such an order lowers it. All this is at 0 K, for perfectly ordered crystals, without zero-point energy, spin–orbit coupling, a Hubbard U or long-range dispersion forces. VASP gives the energies, forces and stresses, and our own optimiser moves the atoms and the cell, with the stress corrected for the finite cutoff."}, "structure": {"cell": {"a": 12.276, "b": 3.045, "c": 5.817, "beta": 103.77}, "sites": [["Ga", "4i", 0.0905, 0, 0.2948], ["Ga", "4i", 0.3413, 0, 0.1856], ["O", "4i", 0.1645, 0, 0.6091], ["O", "4i", 0.1733, 0, 0.0632], ["O", "4i", 0.4963, 0, 0.7562]], "relaxed_in": "r²SCAN", "starting_structure": "a measured one from the Crystallography Open Database", "before_relaxation": {"space_group": "C2/m", "cell": {"a": 12.214, "b": 3.037, "c": 5.798, "beta": 103.83}, "sites": [["Ga", "4i", 0.0905, 0, 0.2946], ["Ga", "4i", 0.3413, 0, 0.186], ["O", "4i", 0.1645, 0, 0.6098], ["O", "4i", 0.1733, 0, 0.0632], ["O", "4i", 0.4959, 0, 0.7566]]}}, "values": {"volume_Å3_per_atom": 10.56, "density_g_per_cm3": 5.9, "formation_energy_eV_per_atom": -2.067, "cohesive_energy_eV_per_atom": 4.88, "band_gap_eV": 2.94, "least_direct_gap_eV": 2.97, "magnetic_order": "none"}, "measured": ["Measured at 273 K: a = 12.214 Å, b = 3.037 Å, c = 5.798 Å and β = 103.83° (Åhman et al., Acta Crystallographica C, 1996; COD 2004987). The relaxed volume is 1.1% larger. In the measured cell, the relaxed fractional coordinates put every atom within 0.01 Å of its measured place."], "notes_on_the_results": {"notes": ["Relaxed Ga₂O₃: space group C2/m, 10 atoms in the primitive cell, 10.56 Å³ per atom, 5.90 g/cm³", "Neighbours: Ga1 has 4 O (3 at 1.84 and 1 at 1.87 Å) [GaO₄ tetrahedron, angles 106 to 119°]. Ga2 has 6 O at 1.94 to 2.08 Å [GaO₆ octahedron, angles 81 to 103°]. O1 has 3 Ga (1 at 1.84 and 2 at 1.95 Å). O2 has 4 Ga (1 at 1.87, 1 at 2.01 and 2 at 2.08 Å). O3 has 3 Ga (2 at 1.84 and 1 at 1.94 Å). The shortest Ga–Ga distance is 3.05 Å.", "Formation energy: −2.067 eV per atom, from α-Ga (space group Cmce) and O₂ molecules.", "Cohesive energy: 4.88 eV per atom, from free atoms. The elements' own are Ga 2.84, O 2.81. These all leave out spin–orbit coupling, which usually lowers a free atom's energy more than a bound one's, and so would probably lower the crystal's cohesive energy by up to about 0.03 eV per atom.", "Magnetism: no moments survive from a start with parallel spins.", "Band gap (r²SCAN): 2.94 eV, indirect, from a point near k = (1, 0.1, −0.5) to Γ. The least direct gap is 2.97 eV, at Γ. Here k is in the reciprocal axes of the conventional cell."]}, "run_times": {"this_calculation": ["VASP, r²SCAN single point, 2 runs (10 atoms): 2.9 min (60 k-points, spin-polarised, light settings) and 3.1 min (200 k-points) on 4 vCPUs (Intel Xeon).", "The learned potential PET-OMat, finite-difference Hessian to precondition DFT's relaxation (10 atoms): 11 s on 4 vCPUs (AMD EPYC).", "VASP, r²SCAN relaxation (10 atoms, 60 k-points, 2 steps): 77 s on 16 vCPUs (Intel Xeon).", "VASP, r²SCAN single point with band energies (10 atoms, 96 k-points, bands at 228 k-points): 3.1 min on 16 vCPUs (AMD EPYC).", "Together these used 94 vCPU-minutes."]}}